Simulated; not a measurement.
{"formula": "TcP3", "space_group": "Pnma", "property": "elastic stiffness", "method": {"name": "r²SCAN, from the stresses under strains of about 1% with the atoms relaxed, at 0 K", "program": "dft", "known_error": "In our tests of r²SCAN on semiconductors and insulators without moments, the bulk modulus was typically 6% from the measured one (167 crystals), and the shear modulus 4%, mostly too high (57)."}, "notes": ["The constants are the independent ones, in Voigt's notation, with x along a and y in the plane of a and b.", "The first three moduli are a polycrystal's, as Hill's means of Reuss's and Voigt's bounds, and they give the sound speeds and the Debye temperature. The hydrostatic bulk modulus is a single crystal's, in the limit of zero pressure. The minimum conductivity is Cahill's estimate of what vibrations alone would carry in the same solid fully disordered, at high temperature, and isn't the crystal's.", "An elastically stable crystal can still have unstable vibrations."], "caution": "The crystal's structure or ground state is in some doubt; see the notes after the results.", "values": {"bulk_modulus_GPa": 169, "shear_modulus_GPa": 132, "young_modulus_GPa": 315, "poisson_ratio": 0.19, "elastically_stable": true, "elastic_constants_GPa": {"C11": 423, "C12": 38.6, "C13": 103, "C22": 277, "C23": 102, "C33": 362, "C44": 159, "C55": 156, "C66": 94.4}, "density_g_per_cm3": 5.14, "hydrostatic_bulk_modulus_GPa": 165, "bulk_modulus_bounds_GPa": [165, 172], "shear_modulus_bounds_GPa": [128, 136], "universal_anisotropy_index": 0.36, "bulk_over_shear_modulus": 1.28, "young_moduli_along_x_y_z_GPa": [393, 248, 306], "linear_compressibilities_along_x_y_z_per_TPa": [1.75, 2.83, 1.46], "longitudinal_sound_speed_km_per_s": 8.19, "transverse_sound_speed_km_per_s": 5.07, "mean_sound_speed_km_per_s": 5.6, "debye_temperature_K": 669, "minimum_lattice_thermal_conductivity_W_per_m_K": 1.6}, "structure": {"cell": {"a": 15.386, "b": 3.118, "c": 5.14}, "sites": [["Tc", "4c", 0.1504, 0.25, 0.1501], ["P", "4c", 0.0127, 0.25, 0.3531], ["P", "4c", 0.2934, 0.25, 0.9788], ["P", "4c", 0.3817, 0.25, 0.322]], "relaxed_in": "r²SCAN", "starting_structure": "a calculated one from the Materials Project"}, "ground_state": {"method": "r²SCAN", "program": "dft", "energy_above_hull_meV_per_atom": 0, "magnetic_order": "none"}, "notes_on_the_results": {"notes": ["The remaining notes are on the crystal's structure and ground state.", "Learned potentials relaxed some other structures of this formula and put them higher, and DFT didn't calculate them, so one may still be lower.", "At its size, the gap in r²SCAN is typically 20 to 40% too narrow, by our tests, and can be under half the real one."]}, "run_times": {"this_property": ["r²SCAN relaxation in a fixed cell for the elastic constants, 5 runs (16 atoms, 200 k-points): from 15 s to 37 s (both of those: 5 steps) on 16 vCPUs, summing to 1.9 min.", "r²SCAN relaxation in a fixed cell for the elastic constants, 2 runs (16 atoms, 200 k-points, 5 steps): 50 to 58 s each on 4 vCPUs (AMD EPYC 9R45).", "Together these used 38 vCPU-minutes."]}}